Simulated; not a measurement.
{"formula": "Ac2NiO4", "space_group": "I4/mmm", "property": "lattice thermal conductivity", "of": {"temperature_K": 600}, "method": {"name": "the phonons' Boltzmann equation with three-phonon, four-phonon and isotope scattering but none by spins, and wave-like tunnelling between branches, on forces from r²SCAN+U", "program": "The DFT code, phono3py 4.13 and FourPhonon 1.3, with our own scripts for the force constants", "known_error": "In our tests near 300 K, some in PBEsol, crystals that were too anharmonic for this method or had imaginary modes came out at 0.3 to 4 times the measured value."}, "notes": ["The crystal is taken as perfectly ordered, and any mixing of its elements on one kind of site, as in a solid solution, would usually lower the conductivity, and greatly if their masses differ widely.", "An element's sites are numbered in the order in which the structure lists them.", "Ac is taken as one isotope, and the defects that radioactive decay leaves in a real crystal, which lower its conductivity, are left out.", "Wavevectors q are in the reciprocal axes of the conventional cell.", "The vibrations are calculated without spin–orbit coupling, which can shift them with such heavy atoms.", "The remaining notes are on the crystal's structure and ground state.", "In our tests on oxides of divalent Mn or Ni, the gap in r²SCAN with a U was mostly too narrow, by up to 1.8 eV.", "r²SCAN+U can choose the wrong magnetic order, or give one to a crystal that really has none."], "caution": "Some of these results are doubtful; see the notes after them.", "structure": {"cell": {"a": 3.947, "c": 13.11}, "sites": [["Ni", "2a", 0, 0, 0], ["Ac", "4e", 0, 0, 0.3643], ["O", "4c", 0, 0.5, 0], ["O", "4e", 0, 0, 0.1737]], "relaxed_in": "r²SCAN+U (U = 2.4 eV on Ni)", "starting_structure": "a calculated one from the Alexandria database"}, "values": {"conductivity_W_per_m_K": null}, "ground_state": {"method": "r²SCAN+U", "program": "dft", "energy_above_hull_meV_per_atom": 0, "magnetic_order": "antiferromagnetic"}, "notes_on_the_results": {"notes": ["The conductivity isn't settled, since at 600 K the calculated widths of its phonons are on average 16.0% of their frequencies, counting none as over 100%, and we trust this perturbation theory only up to 8%. Without four-phonon scattering, whose calculated rates are unsure once they are so high, the mean width would be 8.1%. The fitted force constants give no imaginary phonon.", "The solution itself came to 1.68 W/(m K), as a mean over directions. That and the figures below may be far off, and count as no values. In our tests, crystals that were too anharmonic mostly came out at 0.4 to 0.9 times their measured conductivities, but CuI at 4 times. The force constants were fitted to the forces in 50 randomly displaced supercells, with Born charges found by perturbation theory with PBEsol+U, on the crystal as relaxed in that, with a U of 6.2 eV on Ni.", "By direction, the solution came to 1.65 W/(m K) in the plane of a and b, and 1.74 along c.", "The forces are those of the antiferromagnetic state that was calculated, at 0 K. Its spins then have less symmetry than the crystal, so the fit averages the force constants over their domains, and misses the harmonic forces by 1.0%. Heat that the spins carry is left out, and so is their scattering of phonons. That scattering would lower the lattice's part, above all where the spins are disordered. In our test at 300 K, MnF₂, MnO and MnTe, and NiO and Fe₂O₃ with a U, came out at 0.7 to 1.4 times their measured conductivities, but Cr₂O₃ at 3.4 times.", "The heat capacity is 2.72 MJ/(m³ K). In displacements as large as classical thermal motion's, the cubic forces are 20% of the harmonic ones. The strongest bonds set that figure, which says little of a loosely held atom. Over all the modes, most of which carry little heat, the phonons' widths are on average 16.0% of their frequencies, and would be 8.1% without four-phonon scattering. Four-phonon collisions make 31% of the scattering of those that carry the heat.", "Half of the heat is carried by phonons below 49 cm⁻¹, and nine tenths below 411, in a spectrum that reaches 679. Half is carried by free paths of over 4.8 nm, in modes that hold 0.78% of the heat capacity. Half is carried by phonons that are faster than 2.7 km/s, and half by those that live longer than 1.9 ps. These medians follow whichever modes still carry the heat, so more scattering can raise them.", "By frequency, in steps of 100 cm⁻¹ from zero, the shares of the heat are 65, 10, 9, 6, 2 and 5%, with 3% above 600. By branch, counted from the lowest at each wavevector, the first 6 carry 18, 25, 14, 4, 7 and 0%, and the other 15 together 32%.", "These are the 8 modes with the largest shares of the heat on this mesh of 1,690 wavevectors, each with its number of equivalent wavevectors, its frequency, speed and lifetime, and their joint share: branch 2 at q = (1/13, 0, 0), ×4, 18 cm⁻¹, 2.8 km/s, 42 ps, 5.6%; branch 3 at q = (1/13, 0, 1/5), ×8, 43 cm⁻¹, 5.0 km/s, 6.5 ps, 4.4%; branch 3 at q = (1/13, 0, 0), ×4, 35 cm⁻¹, 5.2 km/s, 8.0 ps, 3.7%; branch 1 at q = (0, 0, 1/5), ×2, 14 cm⁻¹, 2.8 km/s, 72 ps, 3.2%; branch 2 at q = (0, 0, 1/5), ×2, 14 cm⁻¹, 2.8 km/s, 72 ps, 3.2%; branch 2 at q = (1/13, 0, 1/5), ×8, 24 cm⁻¹, 2.8 km/s, 15 ps, 3.0%; branch 1 at q = (1/13, 0, 1/5), ×8, 21 cm⁻¹, 2.5 km/s, 17 ps, 2.8%; branch 3 at q = (0, 0, 1/5), ×2, 26 cm⁻¹, 5.0 km/s, 14 ps, 2.2%. The modes nearest Γ also stand for the longer waves that the mesh misses, so their shares, and those of the lowest frequencies, depend on the mesh. The four-phonon rates are sampled at random, so the lifetime and share of a mode that is scattered mostly that way can be far off.", "It would be 39% higher without four-phonon scattering, the same with one isotope of each element, and the same by relaxation times, which treat every collision as resisting the flow. Tunnelling between modes gives 32% of it, or 0.54 W/(m K), which is left out of the shares of the heat above. Our own correction for the longest sound waves, which phono3py's mesh samples poorly, gives 9% of the conductivity. In grains of 100 nm, whose walls scatter every phonon, it is 1.46 W/(m K), or 87% as much. That includes 0.54 W/(m K) of tunnelling, which was calculated again with the walls' scattering added to the modes' widths. Of the heat in those grains, tunnelling aside, half is carried below 81 cm⁻¹ and nine tenths below 484, and the lowest three branches carry 48%. Tunnelling isn't calculated again for the mean values without four-phonon scattering and with one isotope of each element, but is held at 0.54 W/(m K).", "By the fitted force constants, the lowest optical mode at Γ is 66 cm⁻¹, moving the atoms mostly perpendicular to c, with 98% of its kinetic energy on Ac; and the lowest mode of the waves that double the cell, at q = (1/2, 1/2, 0), is 44 cm⁻¹, moving the atoms mostly perpendicular to c, with 51% of its kinetic energy on O (41% on O2) and 49% on Ac. A mode can be low because its atoms are heavy, so these shares needn't show which atom is held most loosely.", "At 600 K its phonons are strongly damped. Heat then also shifts their frequencies, which is left out, and can change the value by a third or more.", "A separate calculation of its harmonic spectrum, by frozen waves, found no imaginary mode at its own wavevectors."]}, "run_times": {"this_property": ["Drawing of randomly displaced supercells: 1 s on 4 vCPUs (Intel Xeon).", "r²SCAN+U single point, 54 runs (spin-polarised): from 42 s (42 atoms, 2×2×2 k-mesh) to 6.7 min (70 atoms, 12 k-points) on 16 vCPUs, summing to 91 min.", "PBEsol+U single point, 2 runs (14 atoms, spin-polarised): 10 s (48 k-points) and 23 s (200 k-points) on 4 vCPUs (AMD EPYC).", "PBEsol+U relaxation (14 atoms, 48 k-points, spin-polarised, 7 steps): 50 s on 4 vCPUs (AMD EPYC).", "PBEsol+U single point with band energies (14 atoms, 200 k-points, bands at 59 k-points, spin-polarised): 37 s on 16 vCPUs (Intel Xeon).", "PBEsol+U single point with band energies (14 atoms, 200 k-points, bands at 13 k-points, spin-polarised): 22 s on 4 vCPUs (AMD EPYC).", "PBEsol+U DFPT permittivity and Born charges with their ground state (14 atoms, 96 k-points, 384-point k-mesh for the field's response in a reduced basis, spin-polarised): 4.3 min on 16 vCPUs (AMD EPYC).", "phono3py and FourPhonon, phonon Boltzmann transport with three-phonon scattering and randomly sampled four-phonon processes, after a fit of force constants to given forces (7 atoms, 1,690 three-phonon q-points): 4.5 min on 16 vCPUs (Intel Xeon).", "Together these used 27 vCPU-hours."]}}